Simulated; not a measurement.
{"reaction": "AlMe2(OSiMe3) → AlMe2 + OSiMe3", "what": "Loss of OSiMe3 from dimethyl(trimethylsiloxo)aluminium as a radical, in the gas", "ligands": {"Me": "methyl", "OSiMe3": "trimethylsiloxo"}, "about": "Each species is calculated as one uncharged molecule in vacuum, in its lowest form found, whatever its form in a real solid, liquid or vapour. Molecules are chosen to fill series, and some have never been made.", "series": ["Loss of OSiMe3 from MMe2(OSiMe3) as a radical, in the gas", "Loss of X from AlMe2X as a radical, in the gas", "Loss of OSiMe3 from Al(OSiMe3)Z2 as a radical, in the gas"], "method": {"program": "The DFT code, in Gaussian basis sets, with all electrons and scalar relativity (X2C).", "structures": "Shapes, conformers and spins were searched with the learned potential OrbMol-v2. The lowest few of each spin were then relaxed in PBE0-D3(BJ), which also gave the harmonic vibrations. That used x2c-TZVPPall on C and H, and the energies' basis on other atoms.", "energies": "Single points on those structures, each with a search for lower electronic states, in x2c-TZVPPall (quadruple zeta from K on) with added diffuse functions, and with no counterpoise correction. Open shells are unrestricted, and so is a singlet where that lowers it. Each species has the spin that is lowest in ωB97M-V, which is the main method. ωB97M(2) is a double hybrid.", "CCSD(T)": "On restricted Hartree–Fock orbitals, in x2c-TZVPPall, plus MP2's change on going to x2c-QZVPPall with added diffuse functions. Hf to Hg instead have cc-pwCVTZ-PP and cc-pwCVQZ-PP, with core potentials. The valence is correlated, with any shells just under it, and the rest is frozen. It isn't extrapolated to a complete basis.", "thermal_terms": "An ideal gas at 1 bar, of rigid rotors with PBE0-D3(BJ)'s unscaled harmonic vibrations. The entropy of modes under about 100 cm⁻¹ is damped by Grimme's formula. Only one conformer counts, so entropies and free energies of floppy molecules are rough. All the methods share these terms, and the spin–orbit shift.", "charges_and_bond_orders": "Intrinsic charges and spin populations come from the DFT code's own form of intrinsic atomic orbitals, and bond orders are Wiberg–Mayer indices in similar orbitals.", "spin_orbit_coupling": "Only degenerate radicals' first-order lowering is counted, from their PBE0 orbitals, or for a free atom from the DFT code's built-in PBE atom."}, "check_against_measurements": "This reaction counts as unchecked, as the check had too few cases like it. On 36 measured main-group bond enthalpies (nearly all to H, halogens or alkyls, and none of them to Ga or In), ωB97M-V is off by a mean of 10 kJ/mol (3.1%), and passes the marks that were set beforehand.", "check_of_the_search": "Of 139 random reactions that were searched again, with 2.5 times the effort and other random starts, 0 of 263 species and 2 of 32 saddles came out over 4 kJ/mol lower. The largest fall in a barrier was 41 kJ/mol (13%). The reaction enthalpies moved by a mean of 0.1 kJ/mol (0.04%). That leaves out 1 whose repeat hadn't ended.", "products_less_reactants": {"enthalpy_at_298_K_kJ_per_mol": {"ωB97M-V": 574.5, "PBE0-D3(BJ)": 542.0, "r²SCAN-D4": 541.6, "ωB97M(2)": 573.9, "CCSD(T)": 578.2}, "agreement": "The 5 values agree on its sign. They span 37 kJ/mol, or 6% of ωB97M-V's.", "its_parts_kJ_per_mol": {"ωB97M-V electronic energy": 585.7, "spin–orbit shift": -0.7, "PBE0-D3(BJ) zero-point energy": -11.4, "heating to 298 K": 1.0}, "PBE0-D3(BJ)_entropy_at_298_K_J_per_mol_K": 167, "ωB97M-V_Gibbs_energy_at_1_bar_kJ_per_mol": {"298 K": 525, "500 K": 488, "700 K": 451}, "D3(BJ)_dispersion's_part_of_PBE0's_value_kJ_per_mol": 9.7}, "the_broken_bond_in_PBE0-D3(BJ)": {"ligand": "OSiMe3", "distances_Å": {"Al–O": 1.691}, "bond_order": 0.8, "relaxed_force_constant_N_per_m": 412, "ligand's_intrinsic_charge_e": -0.5, "ligand's_Bader_charge_e": -0.86, "electronic_energy_to_part_the_unrelaxed_fragments_kJ_per_mol": 561, "their_relaxation_afterwards_kJ_per_mol": {"the rest": -3, "the ligand": -6}}, "ceilings_on_the_rate": {"method": "A rough ceiling, as no path was searched: the equilibrium constant, times the rate at which the two products would rejoin if every collision of hard spheres 5 Å across did so, and at most kT/h. A barrier to rejoining, a change of spin or the need to line up makes the real rate lower, perhaps by powers of ten. It's the forward rate alone, in the high-pressure limit, so a small molecule at a reactor's pressure can be far slower, and a surface far faster. The rates aren't checked against measurements, and an error of 10 kJ/mol changes one 8-fold at 300 °C. The methods share their entropies, whose error can be tenfold too, and isn't in the spread.", "200 °C": {"log10_of_the_rate_per_s": {"ωB97M-V": -44.6, "PBE0-D3(BJ)": -41.0, "r²SCAN-D4": -41.0, "ωB97M(2)": -44.5, "CCSD(T)": -45.0}, "spread_across_methods_in_powers_of_ten": 4.0, "in_ωB97M-V": {"set_by": "the products' parting", "ΔH_kJ_per_mol": 573, "log10_of_the_prefactor_of_exp(−ΔH/RT)_per_s": 18.7}}, "300 °C": {"log10_of_the_rate_per_s": {"ωB97M-V": -33.5, "PBE0-D3(BJ)": -30.5, "r²SCAN-D4": -30.5, "ωB97M(2)": -33.4, "CCSD(T)": -33.8}, "spread_across_methods_in_powers_of_ten": 3.3, "in_ωB97M-V": {"set_by": "the products' parting", "ΔH_kJ_per_mol": 572, "log10_of_the_prefactor_of_exp(−ΔH/RT)_per_s": 18.7}}, "400 °C": {"log10_of_the_rate_per_s": {"ωB97M-V": -25.7, "PBE0-D3(BJ)": -23.1, "r²SCAN-D4": -23.1, "ωB97M(2)": -25.6, "CCSD(T)": -26.0}, "spread_across_methods_in_powers_of_ten": 2.8, "in_ωB97M-V": {"set_by": "the products' parting", "ΔH_kJ_per_mol": 571, "log10_of_the_prefactor_of_exp(−ΔH/RT)_per_s": 18.6}}}, "species": [{"species": "AlMe2(OSiMe3)", "name": "dimethyl(trimethylsiloxo)aluminium", "formula": "C5H15AlOSi", "spin": "singlet", "starts_relaxed": {"by the learned potential": 32, "by DFT, until clearly higher": 3}, "in_PBE0-D3(BJ)": {"bonds_to_the_centre": [{"ligand": "Me", "count": 2, "distances_Å": {"Al–C": 1.946}, "bond_order": 0.82, "relaxed_force_constant_N_per_m": 235, "ligand's_intrinsic_charge_e": -0.39}, {"ligand": "OSiMe3", "count": 1, "distances_Å": {"Al–O": 1.691}, "bond_order": 0.8, "relaxed_force_constant_N_per_m": 412, "ligand's_intrinsic_charge_e": -0.5}], "angles_degrees": {"C–Al–C": [125], "C–Al–O": [117, 118]}, "centre's_charge_e": {"intrinsic": 1.28, "Bader": 2.37}, "dipole_moment_D": 0.51, "highest_filled_level_eV": -7.46, "orbital_gap_eV": 6.97, "zero_point_energy_kJ_per_mol": 489.3, "entropy_at_298_K_J_per_mol_K": 512, "strongest_harmonic_infrared_bands_[cm⁻¹,km/mol]": [[750, 124], [856, 221], [1079, 669], [1273, 134], [3128, 106]], "atoms_Å": "Al 0.000 0.000 0.000; C -1.855 -0.553 -0.199; H -2.403 -0.550 0.745; H -2.384 0.105 -0.895; H -1.918 -1.560 -0.621; C 0.834 0.557 1.672; H 0.171 0.461 2.534; H 1.153 1.603 1.616; H 1.737 -0.027 1.874; C 3.745 0.544 -0.977; Si 2.363 0.214 -2.197; C 2.183 1.672 -3.352; C 2.740 -1.332 -3.174; O 0.955 -0.001 -1.395; H 3.872 -0.296 -0.290; H 4.696 0.700 -1.491; H 3.538 1.435 -0.380; H 1.367 1.508 -4.060; H 3.098 1.836 -3.926; H 1.967 2.588 -2.798; H 3.669 -1.227 -3.739; H 1.938 -1.549 -3.883; H 2.846 -2.196 -2.514"}}, {"species": "AlMe2", "name": "dimethylaluminium", "formula": "C2H6Al", "spin": "doublet", "⟨S²⟩_in_ωB97M-V": 0.751, "starts_relaxed": {"by the learned potential": 16, "by DFT, until clearly higher": 1}, "in_PBE0-D3(BJ)": {"bonds_to_the_centre": [{"ligand": "Me", "count": 2, "distances_Å": {"Al–C": 1.969}, "bond_order": 0.87, "relaxed_force_constant_N_per_m": 207, "ligand's_intrinsic_charge_e": -0.38}], "angles_degrees": {"C–Al–C": [118]}, "centre's_charge_e": {"intrinsic": 0.76, "Bader": 1.49}, "centre's_intrinsic_spin_population": 0.82, "dipole_moment_D": 0.43, "highest_filled_level_eV": -4.98, "orbital_gap_eV": 3.22, "zero_point_energy_kJ_per_mol": 182.5, "entropy_at_298_K_J_per_mol_K": 312, "strongest_harmonic_infrared_bands_[cm⁻¹,km/mol]": [[672, 60], [738, 74], [1185, 15], [3021, 20], [3096, 20]], "atoms_Å": "Al 0.000 0.000 0.000; C 1.318 0.238 1.444; H 0.907 0.658 2.362; H 1.767 -0.732 1.685; H 2.128 0.891 1.100; C 0.656 -0.666 -1.733; H 1.182 -1.616 -1.586; H -0.125 -0.820 -2.479; H 1.383 0.043 -2.143"}}, {"species": "OSiMe3", "name": "trimethylsiloxyl radical", "formula": "C3H9OSi", "smiles": "C[Si](C)(C)[O]", "spin": "doublet", "⟨S²⟩_in_ωB97M-V": 0.754}], "run_times": ["search over shapes, conformers and spins, with the learned potential OrbMol-v2, 3 runs (9 to 23 atoms): 21 to 127 s each on 4 vCPUs (AMD EPYC).", "PBE0-D3(BJ) relaxations and vibrations, in the DFT code (23 atoms): 256 s on 8 vCPUs (AMD EPYC).", "single points in four functionals, with PBE0's charges and bond orders, in the DFT code (23 atoms): 142 s on 8 vCPUs (AMD EPYC).", "PBE0-D3(BJ) relaxations and vibrations, in the DFT code, 2 runs (9 to 14 atoms): 30 to 65 s each on 4 vCPUs (AMD EPYC).", "single points in four functionals, with PBE0's charges and bond orders, in the DFT code, 2 runs (9 to 14 atoms): 47 to 90 s each on 4 vCPUs (AMD EPYC).", "CCSD(T) in a triple-zeta basis, and MP2 in a quadruple-zeta one, in the DFT code (23 atoms): 270 s on 32 vCPUs (AMD EPYC).", "CCSD(T) in a triple-zeta basis, and MP2 in a quadruple-zeta one, in the DFT code (9 atoms): 18 s on 8 vCPUs (AMD EPYC).", "CCSD(T) in a triple-zeta basis, and MP2 in a quadruple-zeta one, in the DFT code (14 atoms): 172 s on 16 vCPUs (AMD EPYC).", "PBE0-D3(BJ) single points of the two unrelaxed fragments, in the DFT code (14 atoms): 11 s on 8 vCPUs (AMD EPYC)."]}